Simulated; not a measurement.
{"formula": "MgPtNpO6", "space_group": "P-31c", "property": "magnetic ordering temperature, exchange couplings and magnons", "method": {"name": "r²SCAN fit to collinear orders' energies, with a classical Monte Carlo", "program": "The DFT code and UppASD 6.0.2", "known_error": "Our tests had too few crystals with such spins to give its error."}, "notes": ["These values belong to the calculated collinear order, which may well not be the real one, and another order would have others.", "The couplings are from the energies of collinear orders, with the relaxed crystal held. 11 runs were made, in cells of up to 36 atoms. The k-meshes have 24 to 48 points.", "The Curie–Weiss temperature is much rougher than an ordering temperature, and can have the wrong sign where couplings compete.", "With the same couplings, quantum spins S would have mean-field and Curie–Weiss temperatures (S + 1)/S times as large as these classical ones.", "The remaining notes are on the crystal's structure and ground state.", "A partly filled 5f shell has several states in r²SCAN, and a calculation can end in one that is up to 0.1 eV per atom above the lowest, with another gap and another ranking of the magnetic orders.", "The ground state's moments on neptunium are the spins alone, without the orbital moments that spin–orbit coupling brings. The real moments on neptunium, and their order, may be quite different, or they may vanish.", "r²SCAN puts the filled 5f levels of neptunium too high and the empty ones too low, so the real gap may be much wider than r²SCAN's, as it was by 1.5 to 2 eV in our tests of three dioxides.", "With spin–orbit coupling a gap in r²SCAN is usually too narrow, so it needn't be nearer the real one than the gap without.", "r²SCAN can choose the wrong magnetic order, or give one to a crystal that really has none."], "caution": "The crystal's structure or ground state is in some doubt; see the notes after the results.", "structure": {"cell": {"a": 5.192, "c": 9.214}, "sites": [["Mg", "2b", 0, 0, 0], ["Pt", "2c", "1/3", "2/3", 0.25], ["Np", "2d", "2/3", "1/3", 0.25], ["O", "12i", 0.0093, 0.3424, 0.1296]], "relaxed_in": "r²SCAN", "starting_structure": "a calculated one from the Alexandria database"}, "values": {"curie_temperature_K": null}, "ground_state": {"method": "r²SCAN", "program": "dft", "energy_above_hull_meV_per_atom": 41, "magnetic_order": "ferromagnetic", "kind_of_order_is_decided_in_this_method": false}, "notes_on_the_results": {"notes": ["Because of the f moments of Np, none of the figures below is given as a value.", "They are fitted to E = −Σ J e·e over pairs of unit vectors, so a positive J favours parallel spins. There are 4 couplings, out to 9.2 Å, which take in those of longer bonds. The fit has no separate term for 3 bonds within that reach, the shortest at 8.99 Å, so their couplings are either missing or taken in by others. The fit misses the energies by 0.00 meV per spin, where those energies span 0.08 meV per spin. The spins are Np 1.0 μB, by the orders' net moments. Spin–orbit coupling is left out, and the functional describes the f moments of Np badly, so what follows may be far from the truth.", "The chief couplings in meV, each with the first atom's number of such neighbours: Np–Np +0.01 (6 at 5.19 Å), +0.01 (6 at 5.50 Å), 0.00 (6 at 7.56 Å), 0.00 (2 at 9.21 Å).", "All of one atom's couplings add up to: Np +0.12 meV.", "In the model this order is stable against every small turn, so no spiral, canting or other order lies lower.", "In a classical Monte Carlo (UppASD) it orders at 0.37 K, against 0.47 K in mean field. The Curie–Weiss temperature is +0.47 K for these classical spins.", "Magnons, by UppASD's linear spin-wave theory without anisotropy: their band is 0.34 meV wide, and the stiffness D of ħω = Dq² is 1.1 meV Å², the geometric mean of three principal values that run from 0.89 to 1.6. That is an exchange stiffness A of 0.00 pJ/m.", "The remaining notes are on the crystal's structure and ground state.", "The magnetic order is undecided, since the lowest states are too close to rank with confidence."]}, "run_times": {"this_property": ["r²SCAN single point, 2 runs (18 atoms, 48 k-points, spin-polarised): 35 to 54 s each on 4 vCPUs (Intel Xeon).", "r²SCAN single point, 9 runs (36 atoms, spin-polarised): from 24 s (24 k-points) to 66 s (48 k-points) on 16 vCPUs (Intel Xeon), summing to 6.2 min.", "UppASD, classical Heisenberg Monte Carlo temperature scan with the model's ground state and spin waves (2 spins and 20 couplings per cell, supercells of some thousands of spins): 16 s on 16 vCPUs (Intel Xeon).", "Together these used 1.8 vCPU-hours."]}}